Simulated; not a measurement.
{"formula": "Zr6CoAs2", "space_group": "P-62m", "property": "shifts of the vibrations at Γ with pressure", "method": {"name": "harmonic modes at Γ, from force constants by perturbation theory in r²SCAN, in cells with 2% less and more volume, with the shape and atoms relaxed", "program": "The DFT code, with our own scripts for the modes and their slopes", "known_error": "In our only test on a metal, Sb, the slope was nearly twice the measured one, while in 14 insulators without moments, half of 62 measured slopes, all under 10 cm⁻¹ per GPa, were met within 0.4."}, "notes": ["A Grüneisen parameter is −d ln ν/d ln V, and a slope is that times the frequency over the bulk modulus, both at zero pressure and 0 K.", "In our tests, two codes' Grüneisen parameters differed by up to 0.15 for lines above 170 cm⁻¹, and mostly by up to 0.4 for those from 90 to 150, and none under 90 was compared. For a line near 90 cm⁻¹ that pressure softens fast, they were −5.9 and −4.4.", "In our tests on 20 non-magnetic metals in r²SCAN, 1.5 times the k-points along each axis changed the highest line's Grüneisen parameter by 3% or less in 18, and by 10 and 14% in the other two.", "The k-points can move a metal's low modes far: in our tests a denser mesh raised one by half in one metal, and made a large imaginary one real in another.", "The remaining notes are on the crystal's structure and ground state.", "r²SCAN puts the magnetic metals Cr, Fe and Co too low in energy beside many of their compounds, so one that has been made can seem unstable, most of all where that element is among its competing phases."], "caution": "Some of these results are doubtful; see the notes after them.", "structure": {"cell": {"a": 7.508, "c": 3.568}, "sites": [["Zr", "3f", 0.4137, 0, 0], ["Zr", "3g", 0.7538, 0, 0.5], ["Co", "1a", 0, 0, 0], ["As", "2d", "1/3", "2/3", 0.5]], "relaxed_in": "r²SCAN", "starting_structure": "a calculated one from the Materials Project"}, "values": {"highest_mode_slope_cm-1_per_GPa": 2.5, "highest_mode_gruneisen_parameter": 1.45, "least_gruneisen_parameter_of_modes_from_50_cm-1": 0.6, "modes": [{"frequency_cm-1": 123, "symmetry": "E′", "allowed_in": "Raman and infrared", "gruneisen_parameter": 1.3, "slope_cm-1_per_GPa": 1.2, "kinetic_energy_and_motion": "Zr 61%, Co 28%"}, {"frequency_cm-1": 132, "symmetry": "E″", "allowed_in": "Raman", "gruneisen_parameter": 0.9, "slope_cm-1_per_GPa": 0.9, "kinetic_energy_and_motion": "Zr 100%"}, {"frequency_cm-1": 134, "symmetry": "A2″", "allowed_in": "infrared", "gruneisen_parameter": 0.6, "slope_cm-1_per_GPa": 0.6, "kinetic_energy_and_motion": "As 44%, Zr 38%, Co 18%"}, {"frequency_cm-1": 135, "symmetry": "E′", "allowed_in": "Raman and infrared", "gruneisen_parameter": 0.9, "slope_cm-1_per_GPa": 1.0, "kinetic_energy_and_motion": "Zr 51%, As 43%"}, {"frequency_cm-1": 147, "symmetry": "A2′", "allowed_in": "neither Raman nor infrared", "gruneisen_parameter": 1.6, "slope_cm-1_per_GPa": 1.8, "kinetic_energy_and_motion": "Zr 100%"}, {"frequency_cm-1": 152, "symmetry": "A1′", "allowed_in": "Raman", "gruneisen_parameter": 1.2, "slope_cm-1_per_GPa": 1.4, "kinetic_energy_and_motion": "Zr 100%"}, {"frequency_cm-1": 156, "symmetry": "A1″", "allowed_in": "neither Raman nor infrared", "gruneisen_parameter": 1.7, "slope_cm-1_per_GPa": 2.0, "kinetic_energy_and_motion": "As 100%; stretches Zr–As"}, {"frequency_cm-1": 166, "symmetry": "E″", "allowed_in": "Raman", "gruneisen_parameter": 1.4, "slope_cm-1_per_GPa": 1.8, "kinetic_energy_and_motion": "Zr 100%"}, {"frequency_cm-1": 188, "symmetry": "A2′", "allowed_in": "neither Raman nor infrared", "gruneisen_parameter": 1.62, "slope_cm-1_per_GPa": 2.3, "kinetic_energy_and_motion": "Zr 100%"}, {"frequency_cm-1": 189, "symmetry": "E′", "allowed_in": "Raman and infrared", "gruneisen_parameter": 1.67, "slope_cm-1_per_GPa": 2.4, "kinetic_energy_and_motion": "Zr 63%, As 22%, Co 15%"}, {"frequency_cm-1": 194, "symmetry": "A2″", "allowed_in": "infrared", "gruneisen_parameter": 1.66, "slope_cm-1_per_GPa": 2.5, "kinetic_energy_and_motion": "Zr 39%, As 31%, Co 30%; stretches Zr–As"}, {"frequency_cm-1": 204, "symmetry": "E′", "allowed_in": "Raman and infrared", "gruneisen_parameter": 1.53, "slope_cm-1_per_GPa": 2.4, "kinetic_energy_and_motion": "Zr 50%, Co 37%"}, {"frequency_cm-1": 210, "symmetry": "A2″", "allowed_in": "infrared", "gruneisen_parameter": 1.9, "slope_cm-1_per_GPa": 3.0, "kinetic_energy_and_motion": "Zr 50%, Co 45%"}, {"frequency_cm-1": 211, "symmetry": "E′", "allowed_in": "Raman and infrared", "gruneisen_parameter": 2.09, "slope_cm-1_per_GPa": 3.4, "kinetic_energy_and_motion": "As 53%, Zr 41%; stretches Zr–As"}, {"frequency_cm-1": 223, "symmetry": "E′", "allowed_in": "Raman and infrared", "gruneisen_parameter": 1.73, "slope_cm-1_per_GPa": 2.9, "kinetic_energy_and_motion": "Zr 61%, As 39%; stretches Zr–As"}, {"frequency_cm-1": 231, "symmetry": "A1′", "allowed_in": "Raman", "gruneisen_parameter": 1.45, "slope_cm-1_per_GPa": 2.5, "kinetic_energy_and_motion": "Zr 100%"}], "bulk_modulus_GPa": 131, "percent_change_of_axes_for_1_percent_of_volume": {"a": 0.32, "c": 0.36}}, "ground_state": {"method": "r²SCAN", "program": "dft", "energy_above_hull_meV_per_atom": 11, "magnetic_order": "none"}, "notes_on_the_results": {"notes": ["If it's really a metal, free electrons largely hide the infrared lines.", "A separate calculation of its harmonic spectrum, by frozen waves, found no imaginary mode at its own wavevectors."]}, "run_times": {"this_property": ["r²SCAN relaxation in a fixed cell, 7 runs (9 atoms, 686 k-points): from 14 s (2 steps) to 20 s (4 steps) on 16 vCPUs (AMD EPYC), summing to 1.9 min.", "r²SCAN DFPT Γ-point phonons with their ground state, 3 runs (9 atoms, 686 k-points): 15 to 17 min each on 16 vCPUs (AMD EPYC), summing to 50 min.", "Together these used 14 vCPU-hours."]}}